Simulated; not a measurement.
{"formula": "NaAgF6", "space_group": "R-3", "property": "refractive index and optical absorption", "method": {"name": "r²SCAN by independent particles, moved to HSE06's gap, without excitons, local fields, phonons or spin–orbit coupling", "program": "dft", "known_error": "In our tests on 54 crystals with direct gaps over 1.2 eV, it missed the refractive index measured below the gap by 3% on average, while Abbe numbers were about a quarter too high, and absorption near the edge was often only half the measured."}, "notes": ["If this gap lies between the filled and the empty d levels of Ag, excitations within that shell can absorb light far below it.", "The onsets share the error of HSE06's gap. In our one test on a compound with trivalent Cu, Ag or Au, the mixed-valent AgO, HSE06's gap was a few tenths of an eV narrower than the measured one, though it often overstates other metals' gaps between d levels.", "Coordinates of k are in the reciprocal axes of the conventional cell.", "The remaining notes are on the crystal's structure and ground state.", "In our tests on oxides and fluorides of Cu or Ag that is beyond divalent, the gap in r²SCAN was typically 45 to 65% narrower than HSE06's, which may itself be too wide."], "structure": {"cell": {"a": 5.122, "c": 14.635}, "sites": [["Na", "3a", 0, 0, 0], ["Ag", "3b", 0, 0, 0.5], ["F", "18f", 0.0231, 0.3787, 0.0913]], "relaxed_in": "r²SCAN", "starting_structure": "a calculated one from the Alexandria database"}, "values": {"refractive_index_at_long_wavelengths": 1.84, "electronic_permittivity": 3.37, "refractive_index_at_589_nm": 1.92, "refractive_index_at_589_nm_by_polarisation": {"across c": 1.92, "along c": 1.93}, "birefringence_at_long_wavelengths": 0.011, "birefringence_at_589_nm": 0.012, "abbe_number": 13, "onset_of_direct_absorption_at_1_per_μm_eV": 3.73, "onset_above_band_gap_eV": 0.05, "onset_of_direct_absorption_at_10_per_μm_eV": 3.93, "direct_absorption_at_589_nm_per_μm": 0, "efficiency_of_an_ideal_solar_cell_0.5_μm_thick_by_direct_absorption_percent": 0.5}, "ground_state": {"method": "r²SCAN", "program": "dft", "energy_above_hull_meV_per_atom": 0, "magnetic_order": "none"}, "notes_on_the_results": {"notes": ["Every transition is moved up by 1.61 eV, which makes the least direct gap 3.69 eV, as in HSE06. That is also its band gap, to within 0.02 eV.", "The transition across r²SCAN's least direct gap, at the zone-boundary point k = (0.5, 0, 0.5), is forbidden or nearly so: its Kane energy 2|p|²/m is under 0.01 eV. The first transition at that point whose mean Kane energy is 1 eV or more lies 2.28 eV higher.", "The polarisations' onsets lie close together: their spread, from where one reaches 1 per μm to where all do, is 0.04 eV.", "Up to 11 eV, the mean ε₂, smoothed by 0.1 eV, has peaks of 6.2 at 4.9 eV and 24 at 6.2 eV.", "In hindsight, the test on AgO probably shows no error of HSE06's."]}, "run_times": {"this_property": ["HSE06 single point with band energies (8 atoms, 98 k-points, bands at 3 k-points): 19 s on 16 vCPUs (Intel Xeon).", "r²SCAN single point with independent-particle optics (8 atoms, 196 k-points, 60 bands, k·p interpolation between the k-points): 16 s on 4 vCPUs (AMD EPYC).", "r²SCAN single point with independent-particle optics (8 atoms, 196 k-points, 1 k-point for the optics, 13 empty bands): 6 s on 4 vCPUs (AMD EPYC).", "Together these used 6.5 vCPU-minutes."]}}